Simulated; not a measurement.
{"formula": "Cs2NaLuCl6", "space_group": "Fm-3m", "property": "spin–orbit splittings at the band edges", "method": {"name": "r²SCAN with spin–orbit coupling", "program": "dft", "known_error": "In our tests on 11 semiconductors with no atom heavier than tellurium, r²SCAN's split-off energies were typically 5% under the measured ones (in Carrier and Wei, arXiv:cond-mat/0403409), while its gaps are usually too narrow, and its spin splittings have had only one test against measurement (Sakano et al., arXiv:1205.3005)."}, "notes": ["The bands, and so the gap, were made self-consistent with spin–orbit coupling, with no atom moved.", "The crystal has an inversion, which with time reversal keeps every level twofold, so no band's spins are split.", "The remaining notes are on the crystal's structure and ground state.", "The gap of a halide in r²SCAN+rVV10 is typically 25 to 35% too narrow, by our tests."], "values": {"r²SCAN_gap_without_the_coupling_eV": 5.97, "r²SCAN_gap_with_the_coupling_eV": 5.9, "valence_top_at": "Γ", "conduction_bottom_at": "Γ", "valence_spin_splitting_meV": 0, "valence_spin_splitting_coefficient_α_eV_Å": 0, "conduction_split_off_energy_eV": 0.17, "conduction_spin_splitting_meV": 0, "conduction_spin_splitting_coefficient_α_eV_Å": 0}, "structure": {"cell": {"a": 10.55}, "sites": [["Cs", "8c", 0.25, 0.25, 0.25], ["Na", "4a", 0, 0, 0], ["Lu", "4b", 0.5, 0.5, 0.5], ["Cl", "24e", 0.2566, 0, 0]], "relaxed_in": "r²SCAN+rVV10", "starting_structure": "a calculated one from the Materials Project"}, "ground_state": {"method": "r²SCAN+rVV10", "program": "dft", "energy_above_hull_meV_per_atom": 0, "magnetic_order": "none"}, "notes_on_the_results": {"notes": ["Without the coupling, the valence edge at Γ is a threefold level. With it, the second pair of levels there lies under 1 meV lower than the first, and the third 64 meV lower. The closest fit to one threefold level has a split-off energy of 64 meV. That doesn't count as a value, since without the coupling another level lies only 135 meV beyond it, and may be among those pairs.", "Without the coupling, the conduction edge at Γ is a threefold level. With it, the edge there is fourfold, counting spins, and a twofold level lies 175 meV higher, which is the split-off energy."]}, "run_times": {"this_property": ["r²SCAN single point, 2 runs (10 atoms): 6 s (3×3×3 k-mesh) and 8 s (5×5×5 k-mesh) on 4 vCPUs (Intel Xeon).", "r²SCAN single point with band energies, 2 runs (10 atoms, 3×3×3 k-mesh): 7 s (bands at 20 k-points) and 8 s (bands at 2 k-points) on 4 vCPUs.", "r²SCAN+SOC single point with band energies (10 atoms, 3×3×3 k-mesh, with a search for the band edges over many further k-points): 12 s on 16 vCPUs (Intel Xeon).", "Together these used 5.1 vCPU-minutes."]}}